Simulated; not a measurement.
{"formula": "CaCu7O12", "space_group": "Im-3", "property": "Bader charges", "method": {"name": "r²SCAN, with Bader's analysis of the density", "program": "our DFT code", "known_error": "In our tests on over 100 crystals, our DFT code's and VASP's mean charges of an element differed by 0.01 e in the median, and by about 0.3 e at most, in perchlorates, where our DFT code's match a calculation with all the electrons."}, "notes": ["Sites are numbered by element in the order of the structure's list, and are given only where an element's atoms differ by 0.05 e or more.", "A Bader charge is not an oxidation state: in a salt it's usually smaller, and in an alloy it also counts how the atoms share the space.", "Our own script averages the atoms' charges, and gives any maximum of the density on a bond between two like atoms of a non-metal or metalloid to those atoms.", "Electrons between the atoms, as in an electride, count as an atom's unless the density has a maximum there.", "The remaining notes are on the crystal's structure and ground state.", "Without a U, r²SCAN can turn an insulating oxide or halide with moments into a metal.", "r²SCAN can give a metal moments that are too large, or that the real one lacks, and can choose the wrong order."], "structure": {"cell": {"a": 7.213}, "sites": [["Ca", "2a", 0, 0, 0], ["Cu", "6b", 0, 0.5, 0.5], ["Cu", "8c", 0.25, 0.25, 0.25], ["O", "24g", 0, 0.1729, 0.3118]], "relaxed_in": "r²SCAN", "starting_structure": "a calculated one from the Alexandria database"}, "values": {"mean_charges_e": {"Ca": 1.62, "Cu": 1.41, "O": -0.96}, "charges_of_unlike_sites_e": {"Cu1": 1.35, "Cu2": 1.45}, "mean_basin_volumes_Å3": {"Ca": 10.7, "Cu": 7.7, "O": 10.2}}, "ground_state": {"method": "r²SCAN", "program": "our DFT code", "energy_above_hull_meV_per_atom": 59, "magnetic_order": "antiferromagnetic"}, "run_times": {"this_property": ["Our DFT code, r²SCAN single point with Bader charges (40 atoms, 256 k-points, spin-polarised): 61 s on 16 vCPUs (AMD EPYC)."]}}